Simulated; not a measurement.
{"formula": "MnZrO3", "space_group": "R-3", "property": "magnetic ordering temperature, exchange couplings and magnons", "method": {"name": "r²SCAN+U (U = 1.7 eV on Mn) fit to collinear orders' energies, with a classical Monte Carlo", "program": "The DFT code and UppASD 6.0.2", "known_error": "On oxides and fluorides with a U it was mostly too low, and came within a quarter of the measured ordering temperature for 7 of 9 in our first test but only 1 of 11 in a second, where it gave 0.1 to 2 times the measured one, and it was far too high for a ferromagnetic iodide."}, "notes": ["These values belong to the calculated collinear order, which may well not be the real one, and another order would have others.", "The couplings are from the energies of collinear orders, with the relaxed crystal held. 13 runs were made, in cells of up to 20 atoms. The k-meshes have 36 to 98 points.", "The Curie–Weiss temperature is much rougher than an ordering temperature, and can have the wrong sign where couplings compete.", "A coupling's neighbours are the number of such pairs that an atom of its first site has, on average.", "With the same couplings, quantum spins S would have mean-field and Curie–Weiss temperatures (S + 1)/S times as large as these classical ones.", "With a U the couplings and magnons may still be too strong. Classical spins order too low, which can hide that in the temperature.", "The remaining notes are on the crystal's structure and ground state.", "In our tests on oxides of divalent Mn or Ni, the gap in r²SCAN with a U was mostly too narrow, by up to 1.8 eV.", "r²SCAN+U can choose the wrong magnetic order, or give one to a crystal that really has none."], "caution": "Some of these results are doubtful; see the notes after them.", "values": {"neel_temperature_K": 11, "mean_field_temperature_K": 28, "curie_weiss_temperature_K": -57, "model_keeps_the_order": null, "magnon_bandwidth_meV": null, "mean_spins_with_what_they_induce_μB": {"Mn": 5.0}, "chief_couplings": [{"pair": "Mn–Mn", "distance_Å": 3.23, "neighbours": 3, "spins": "opposed", "J_meV": -2.77}, {"pair": "Mn–Mn", "distance_Å": 4.04, "neighbours": 1, "spins": "opposed", "J_meV": -0.2}, {"pair": "Mn–Mn", "distance_Å": 5.44, "neighbours": 6, "spins": "parallel", "J_meV": -0.24}, {"pair": "Mn–Mn", "distance_Å": 5.75, "neighbours": 6, "spins": "parallel", "J_meV": -0.38}, {"pair": "Mn–Mn", "distance_Å": 6.4, "neighbours": 3, "spins": "opposed", "J_meV": -0.83}]}, "structure": {"cell": {"a": 5.44, "c": 14.436}, "sites": [["Mn", "6c", 0, 0, 0.14], ["Zr", "6c", 0, 0, 0.3551], ["O", "18f", 0.0142, 0.3064, 0.2534]], "relaxed_in": "r²SCAN+U (U = 1.7 eV on Mn)", "starting_structure": "a calculated one from the Materials Project"}, "ground_state": {"method": "r²SCAN+U", "program": "dft", "energy_above_hull_meV_per_atom": 40, "magnetic_order": "antiferromagnetic"}, "notes_on_the_results": {"notes": ["They are fitted to E = −Σ J e·e over pairs of unit vectors, so a positive J favours parallel spins. There are 6 couplings, out to 6.4 Å, which take in those of longer bonds. Of the couplings, 1 is too small to tell from none, and taken as none. The fit misses the energies by 0.12 meV per spin, where those energies span 11 meV per spin. So large a misfit could hide weak couplings that matter, so the results are rough.", "All of one atom's couplings add up to: Mn +7.29 meV. In such a sum each counts as positive where it favours this order. In the model, parallel spins lie 11 meV per spin above this order, with the structure held.", "Cooled in UppASD, the model ends in a spiral or canted state, 0.01 meV per spin below this order. That gain is 0.1% of the cooled state's energy. In that state the Mn–Mn pairs at 5.75 Å that are parallel in this order have a mean cosine of +0.71, and the Mn–Mn pairs at 6.40 Å that are opposed in this order have a mean cosine of −0.81. The gain is under twice what the fit misses its own energies by, so it doesn't show which state is really lower.", "In a classical Monte Carlo (UppASD) the cooled state orders at 11 K, against 28 K in mean field. That state isn't the collinear order that was calculated, but is nearly level with it and has no net moment either, so its temperatures are taken for the crystal's. Couplings that oppose this order cancel 34% of those that favour it. The Monte Carlo's figure is sensitive to errors in that share.", "The remaining notes are on the crystal's structure and ground state.", "Another structure of this formula, one from the Materials Project in space group R3c, lies 12 meV per atom below the crystal."]}, "run_times": {"this_property": ["r²SCAN+U single point, 6 runs (spin-polarised): from 11 s to 20 s (both of those: 20 atoms, 49 k-points) on 4 vCPUs (AMD EPYC), summing to 90 s.", "r²SCAN+U single point, 7 runs (20 atoms, spin-polarised): from 8 s (36 k-points) to 14 s (48 k-points) on 16 vCPUs (AMD EPYC), summing to 72 s.", "UppASD, classical Heisenberg Monte Carlo temperature scan with the model's ground state and spin waves (2 spins and 19 couplings per cell, supercells of some thousands of spins): 41 s on 16 vCPUs (AMD EPYC).", "Together these used 36 vCPU-minutes."]}}